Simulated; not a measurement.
{"formula": "Cs2CdI3Br", "space_group": "Immm", "property": "spin–orbit splittings at the band edges", "method": {"name": "r²SCAN with spin–orbit coupling", "program": "dft", "known_error": "In our tests on 11 semiconductors with no atom heavier than tellurium, r²SCAN's split-off energies were typically 5% under the measured ones (in Carrier and Wei, arXiv:cond-mat/0403409), while its gaps are usually too narrow, and its spin splittings have had only one test against measurement (Sakano et al., arXiv:1205.3005)."}, "notes": ["The bands, and so the gap, were made self-consistent with spin–orbit coupling, with no atom moved.", "The crystal has an inversion, which with time reversal keeps every level twofold, so no band's spins are split.", "Coordinates of k are in the reciprocal axes of the conventional cell.", "The remaining notes are on the crystal's structure and ground state.", "The gap of a halide in r²SCAN+rVV10 is typically 25 to 35% too narrow, by our tests.", "With spin–orbit coupling a gap in r²SCAN+rVV10 is usually too narrow, so it needn't be nearer the real one than the gap without."], "structure": {"cell": {"a": 5.614, "b": 5.864, "c": 18.705}, "sites": [["Cs", "4i", 0, 0, 0.3622], ["Cd", "2a", 0, 0, 0], ["I", "2d", 0.5, 0, 0.5], ["I", "4i", 0, 0, 0.1586], ["Br", "2b", 0, 0.5, 0.5]], "relaxed_in": "r²SCAN+rVV10", "starting_structure": "a calculated one from the Alexandria database"}, "values": {"r²SCAN_gap_without_the_coupling_eV": 2.27, "r²SCAN_gap_with_the_coupling_eV": 2.05, "valence_top_at": "zone-boundary point k = (0.5, 0.5, 0)", "conduction_bottom_at": "Γ", "valence_spin_splitting_meV": 0, "valence_spin_splitting_coefficient_α_eV_Å": 0, "conduction_spin_splitting_meV": 0, "conduction_spin_splitting_coefficient_α_eV_Å": 0}, "ground_state": {"method": "r²SCAN+rVV10", "program": "dft", "energy_above_hull_meV_per_atom": 21, "magnetic_order": "none"}, "notes_on_the_results": {"notes": ["Without the coupling, neither edge is a threefold level that lies clear of the other bands, so no split-off energy is given."]}, "run_times": {"this_property": ["r²SCAN single point, 2 runs (7 atoms): 11 s (32 k-points) and 21 s (147 k-points) on 4 vCPUs (Intel Xeon).", "r²SCAN single point with band energies, 2 runs (7 atoms, 32 k-points): 11 s (bands at 61 k-points) and 16 s (bands at 30 k-points) on 4 vCPUs.", "r²SCAN+SOC single point with band energies (7 atoms, 32 k-points, with a search for the band edges over many further k-points): 14 s on 16 vCPUs (Intel Xeon).", "Together these used 7.7 vCPU-minutes."]}}